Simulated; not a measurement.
{"formula": "SrRu2Ge2", "space_group": "Fddd", "property": "Mössbauer parameters", "of": {"nucleus": "99Ru"}, "method": {"name": "r²SCAN", "program": "dft", "known_error": "In our tests its isomer shifts missed 11 measured ones by 0.06 mm/s on average, of a range of 1.9."}, "notes": ["The parameters are for atoms at rest. Velocities are for the γ ray of 89.4 keV. The coupling is eQVzz, for the excited level's tabulated quadrupole moment Q of +231 mb (Stone, IAEA, INDC(NDS)-0833, 2021).", "The isomer shift is against Ru metal, from the density at the nucleus by a straight line that is fitted to the measured shifts of 11 sites. Four of those are complex ions, which we calculated in salts of our own choice. We haven't compared this nucleus's calculated couplings with measured ones."], "structure": {"origin_choice": 2, "cell": {"a": 6.151, "b": 10.396, "c": 12.822}, "sites": [["Sr", "8a", 0.125, 0.125, 0.125], ["Ru", "16g", 0.125, 0.125, 0.5047], ["Ge", "16f", 0.125, 0.4449, 0.125]], "relaxed_in": "r²SCAN", "starting_structure": "a calculated one from the Alexandria database"}, "values": {"sites": {"Ru": {"isomer_shift_mm_per_s": -0.39, "quadrupole_coupling_mm_per_s": 0.56, "Vzz_1e21_V_per_m2": 7.2, "asymmetry": 0.16, "Vzz_axis": "at 60° to its shortest bond (to Ge)"}}}, "ground_state": {"method": "r²SCAN", "program": "dft", "energy_above_hull_meV_per_atom": 0, "magnetic_order": "none"}, "notes_on_the_results": {"notes": ["By Löwdin's projections, Ru's d orbitals hold 7.57 electrons, and dxy + dx²−y² − (dxz + dyz)/2 − dz² is −0.26, with z along the axis of Vzz. These counts move charge from anions to cations, so they compare only between sites with like neighbours, and to about 0.03 electron. A positive imbalance makes Vzz more positive, but uneven p orbitals, which aren't counted, often outweigh it."]}, "run_times": {"this_property": ["r²SCAN single point with electric field gradients, 2 runs (10 atoms): 11 s (900 k-points) and 25 s (1,920 k-points) on 16 vCPUs (AMD EPYC).", "r²SCAN single point (10 atoms, 432 k-points): 37 s on 4 vCPUs (AMD EPYC).", "Together these used 12 vCPU-minutes."]}}